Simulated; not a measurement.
{"formula": "TlTmSe2", "space_group": "R-3m", "property": "Bader charges", "method": {"name": "r²SCAN+rVV10, with Bader's analysis of the density", "program": "our DFT code", "known_error": "In our tests on ten compounds of lanthanides with 4f in the core, our DFT code's charge on the lanthanide was 0.03 to 0.08 e higher than VASP's, and no other element's differed by more."}, "notes": ["A Bader charge is not an oxidation state: in a salt it's usually smaller, and in an alloy it also counts how the atoms share the space.", "Our own script averages the atoms' charges, and gives any maximum of the density on a bond between two like atoms of a non-metal or metalloid to those atoms.", "The values leave out spin–orbit coupling.", "The remaining notes are on the crystal's structure and ground state.", "Tm is calculated as trivalent, with its 4f electrons held in the core, so their moment and levels are left out. Its PAW file is pslibrary's, regenerated with an added f projector that was set by agreement with VASP.", "The gap in r²SCAN+rVV10 is typically 20 to 30% too narrow, by our tests.", "With spin–orbit coupling a gap in r²SCAN+rVV10 is usually too narrow, so it needn't be nearer the real one than the gap without.", "The ground state's values with spin–orbit coupling are our DFT code's without it, plus the changes that VASP finds in r²SCAN, since our DFT code can't add it with our PAW files that hold 4f electrons in the core."], "caution": "The crystal's structure or ground state is in some doubt; see the notes after the results.", "values": {"mean_charges_e": {"Tl": 0.58, "Tm": 1.9, "Se": -1.24}, "mean_basin_volumes_Å3": {"Tl": 30.0, "Tm": 15.2, "Se": 32.7}}, "structure": {"cell": {"a": 4.073, "c": 23.109}, "sites": [["Tl", "3a", 0, 0, 0], ["Tm", "3b", 0, 0, 0.5], ["Se", "6c", 0, 0, 0.2342]], "relaxed_in": "r²SCAN+rVV10", "starting_structure": "a calculated one from the Materials Project"}, "ground_state": {"method": "r²SCAN+rVV10", "program": "our DFT code", "energy_above_hull_meV_per_atom": 0, "magnetic_order_without_4f_moments": "none"}, "notes_on_the_results": {"notes": ["The remaining notes are on the crystal's structure and ground state.", "The ground state's band edges weren't searched for again with spin–orbit coupling, so its gap with that may be too wide."]}, "run_times": {"this_property": ["Our DFT code, r²SCAN+rVV10 single point with Bader charges (4 atoms, 392 k-points): 11 s on 4 vCPUs (AMD EPYC)."]}}